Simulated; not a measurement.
{"formula": "CePd2Al", "space_group": "Pnma", "property": "electric field gradients and quadrupole couplings", "method": {"name": "r²SCAN", "program": "our DFT code", "known_error": "In our tests on 74 crystals, none a known magnet or with a U, 83 quadrupole couplings lay typically 10% from the measured ones, but small ones can be far off, and in four salts with nearly degenerate d orbitals Fe's Mössbauer splittings were mostly 1.6 to 3 times too large."}, "notes": ["The gradients are for atoms at rest. Vzz is the tensor's principal value of largest size. A coupling is the size of eQVzz/h, for the isotope's tabulated quadrupole moment Q (Stone, IAEA, INDC(NDS)-0833, 2021).", "Spin–orbit coupling is left out, which can move the gradients at and beside Ce. In our tests it moved some heavy elements' by next to nothing, and Bi's in Bi₂Se₃ by over half.", "The gradient at Pd is what is left of large parts that cancel. In our repeats of gradients over 0.3 × 10²¹ V/m² that passed our other checks, our DFT code's and VASP's sizes differed by over a quarter at 3 of 36 sites of Pd and 12 of 55 of Pt.", "The gradients are those of the magnetic state, whose order, uneven filling of the orbitals or slight distortion can give a site a gradient or an asymmetry that the structure's symmetry forbids. Where it makes a site's atoms differ, the largest is given. An NQR line leaves out the hyperfine field of that order, which would split it.", "The remaining notes are on the crystal's structure and ground state.", "r²SCAN leaves the 4f electron of trivalent Ce at the Fermi level, which can make an insulator a metal. A partly filled 4f shell has several states in r²SCAN, and a calculation can end in one that is up to 0.1 eV per atom above the lowest.", "r²SCAN can give a metal moments that are too large, or that the real one lacks, and can choose the wrong order."], "caution": "Some of these results are doubtful; see the notes after them.", "structure": {"cell": {"a": 7.566, "b": 6.946, "c": 5.931}, "sites": [["Ce", "4c", 0.0352, 0.25, 0.1588], ["Pd", "8d", 0.1759, 0.0514, 0.5867], ["Al", "4c", 0.3806, 0.25, 0.8409]], "relaxed_in": "r²SCAN", "starting_structure": "a calculated one from the Materials Project"}, "values": {"sites": {"Ce": {"Vzz_1e21_V_per_m2": null}, "Pd": {"Vzz_1e21_V_per_m2": -8.52, "asymmetry": 0.83, "isotope": "105Pd", "quadrupole_coupling_size_MHz": 136, "highest_NQR_line_MHz": 37.0}, "Al": {"Vzz_1e21_V_per_m2": 2.05, "asymmetry": 0.09, "Vzz_axis": "at 82° to its shortest bond (to Pd)", "isotope": "27Al", "quadrupole_coupling_size_MHz": 7.28, "highest_NQR_line_MHz": 2.18}}}, "ground_state": {"method": "r²SCAN", "program": "our DFT code", "energy_above_hull_meV_per_atom": 0, "magnetic_order": "antiferromagnetic", "kind_of_order_is_decided_in_this_method": false}, "notes_on_the_results": {"notes": ["In 10²¹ V/m², Vzz comes out as +4.89 (asymmetry 0.06) at Ce. That isn't given as a value, since the f shell may be partly filled, and this calculation can't be relied on for which of its orbitals are filled.", "Among the atoms of Al, Vzz lies along 2 different directions.", "By Löwdin's projections, Al's p orbital along the axis of Vzz holds 0.69 electrons, and the two across it 0.82 each on average. These counts move charge from anions to cations, so they compare only between sites with like neighbours, and to about 0.03 electron. In our tests an imbalance of under 0.2 electron followed the gradient poorly.", "At Pd, a coarser mesh of k-points may change the gradient by up to a quarter, or by 0.04 × 10²¹ V/m² where it is small.", "Where the asymmetry is near 1, Vzz's sign and axis say little.", "The remaining notes are on the crystal's structure and ground state.", "One compound that might be among its lowest competing phases, CePdAl (from the Materials Project, space group Pmmn, with 42 atoms in its primitive cell), went uncalculated, so the energy above the hull may be too low.", "The magnetic order is undecided, since the lowest states are too close to rank with confidence."]}, "run_times": {"this_property": ["Our DFT code, r²SCAN single point with electric field gradients, with its SCF unconverged, 2 runs (32 atoms, 168 k-points, spin-polarised): 9.6 to 21 min each on 16 vCPUs (AMD EPYC).", "Our DFT code, r²SCAN single point with electric field gradients (32 atoms, 168 k-points, spin-polarised): 36 min on 32 vCPUs (AMD EPYC).", "Our DFT code, r²SCAN single point with electric field gradients (32 atoms, 80 k-points, spin-polarised): 36 min on 16 vCPUs (AMD EPYC).", "Our DFT code, r²SCAN single point, with its SCF unconverged (32 atoms, 150 k-points, spin-polarised): 9.9 min on 16 vCPUs (AMD EPYC).", "Our DFT code, r²SCAN single point (32 atoms, 150 k-points, spin-polarised): 29 min on 32 vCPUs (AMD EPYC).", "Together these used 55 vCPU-hours."]}}